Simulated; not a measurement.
{"formula": "HfSeS", "space_group": "P3m1", "property": "lattice thermal conductivity", "of": {"temperature_K": 300}, "method": {"name": "the phonons' Boltzmann equation with three-phonon, four-phonon and isotope scattering, and wave-like tunnelling between branches, on forces from r²SCAN+rVV10", "program": "The DFT code, phono3py 4.13 and FourPhonon 1.3, with our own scripts for the force constants", "known_error": "In our test of r²SCAN+rVV10 near 300 K on 14 crystals of layers or chains, and none of molecules, it was typically a factor of 1.4 from the measured value, and mostly too high."}, "notes": ["Se and S are ordered here on sites with like surroundings, over which a real sample may mix them at random. The conductivity is the ordered model's. Scattering by disorder is left out, so the disordered alloy's may be several times lower, above all where it mixes unlike masses.", "The conductivity is a mean over directions, for the perfect lattice as it is at 0 K, whether or not that survives to this temperature.", "The force constants were fitted to the forces in 128 randomly displaced supercells, with Born charges found by perturbation theory with r²SCAN.", "Across weak bonds the value is the least sure: in three layered crystals, other random supercells moved it by 11 to 24%, and the ratio of the best direction to the worst by up to 37%.", "The strongest bonds set the cubic forces' share, which says little of a loosely held atom.", "The carriers' medians are weighted by the heat that each mode carries, and that of the free path needn't be the product of the other two. These medians follow whichever modes still carry the heat, so more scattering can raise them.", "The carriers' speed along a direction is only its part that way, and the figures that name no direction are of the mean.", "Branches are counted from the lowest at each wavevector.", "The phonons' mesh has 5,733 wavevectors, and a listed mode's share of the heat is that of all its equivalent wavevectors together. The modes nearest Γ also stand for the longer waves that the mesh misses, so their shares, and those of the lowest frequencies, depend on the mesh.", "The grains' walls are taken to scatter every phonon. The values by axis within one grain include tunnelling.", "Wavevectors q are in the reciprocal axes of the conventional cell.", "The values leave out spin–orbit coupling.", "The remaining notes are on the crystal's structure and ground state.", "With spin–orbit coupling a gap in r²SCAN+rVV10 is usually too narrow, so it needn't be nearer the real one than the gap without."], "caution": "Some of these results are doubtful; see the notes after them.", "structure": {"cell": {"a": 3.69, "c": 6.051}, "sites": [["Hf", "1a", 0, 0, 0], ["Se", "1b", "1/3", "2/3", 0.2655], ["S", "1c", "2/3", "1/3", 0.7708]], "relaxed_in": "r²SCAN+rVV10", "starting_structure": "a calculated one from the Materials Project"}, "values": {"conductivity_W_per_m_K": 10, "conductivity_by_axis_W_per_m_K": {"a": 14, "b": 14, "c": 2.4}, "isotopically_pure_conductivity_W_per_m_K": 11, "conductivity_in_100_nm_grains_W_per_m_K": 5.4, "conductivity_by_axis_within_one_100_nm_grain_W_per_m_K": {"a": 7.6, "b": 7.6, "c": 0.97}, "frequency_below_which_heat_is_carried_in_100_nm_grains_cm-1": {"50%": 72, "90%": 118}, "percent_of_heat_by_the_lowest_three_branches_in_100_nm_grains": 93, "lattice_thermal_diffusivity_mm2_per_s": 6.4, "isochoric_heat_capacity_MJ_per_m3_K": 1.62, "heat_carriers": {"median_free_path_nm": 72, "median_speed_km_per_s": 2.8, "median_lifetime_ps": 24, "percent_of_heat_capacity_that_carries_half_the_heat": 1.8}, "heat_carriers_along_the_best_direction": {"median_speed_km_per_s": 2.2, "median_lifetime_ps": 19, "percent_of_heat_capacity_that_carries_half_the_heat": 1.1}, "heat_carriers_along_the_worst_direction": {"median_speed_km_per_s": 1.3, "median_lifetime_ps": 90, "percent_of_heat_capacity_that_carries_half_the_heat": 0.18}, "frequency_below_which_heat_is_carried_cm-1": {"50%": 42, "90%": 104}, "percent_of_heat_by_frequency_cm-1": {"0 to 20": 10, "20 to 40": 38, "40 to 60": 14, "60 to 80": 9, "80 to 100": 16, "100 to 120": 7, "over 120": 5}, "percent_of_heat_by_branch": {"1": 17, "2": 25, "3": 54, "4": 1, "5": 1, "6": 0, "7 to 9": 2}, "modes_that_carry_the_most_heat": [{"branch": 3, "at": "q = (1/21, 0, 0)", "equivalent_wavevectors": 6, "frequency_cm-1": 22, "speed_km_per_s": 4.4, "lifetime_ps": 240, "percent_of_heat": 5.5}, {"branch": 3, "at": "q = (1/21, 0, 1/13)", "equivalent_wavevectors": 6, "frequency_cm-1": 22, "speed_km_per_s": 4.2, "lifetime_ps": 300, "percent_of_heat": 5.3}, {"branch": 3, "at": "q = (0, 1/21, 1/13)", "equivalent_wavevectors": 6, "frequency_cm-1": 23, "speed_km_per_s": 4.2, "lifetime_ps": 160, "percent_of_heat": 2.8}, {"branch": 2, "at": "q = (1/21, 0, 0)", "equivalent_wavevectors": 6, "frequency_cm-1": 14, "speed_km_per_s": 2.8, "lifetime_ps": 170, "percent_of_heat": 1.6}, {"branch": 3, "at": "q = (1/21, 1/21, 1/13)", "equivalent_wavevectors": 12, "frequency_cm-1": 38, "speed_km_per_s": 4.2, "lifetime_ps": 55, "percent_of_heat": 1.5}, {"branch": 3, "at": "q = (1/21, 0, 2/13)", "equivalent_wavevectors": 6, "frequency_cm-1": 25, "speed_km_per_s": 3.4, "lifetime_ps": 170, "percent_of_heat": 1.5}, {"branch": 2, "at": "q = (0, 1/21, 1/13)", "equivalent_wavevectors": 6, "frequency_cm-1": 14, "speed_km_per_s": 2.6, "lifetime_ps": 210, "percent_of_heat": 1.4}, {"branch": 3, "at": "q = (1/21, 1/21, 2/13)", "equivalent_wavevectors": 12, "frequency_cm-1": 39, "speed_km_per_s": 4.0, "lifetime_ps": 49, "percent_of_heat": 1.1}], "heat_capacity_weighted_anharmonic_linewidth_percent_of_frequency": 3.1, "cubic_forces_at_classical_thermal_displacements_percent_of_harmonic": 17, "four_phonon_percent_of_heat_carrying_phonons_scattering": 7, "tunnelling_percent_of_conductivity": 0}, "ground_state": {"method": "r²SCAN+rVV10", "program": "dft", "energy_above_hull_meV_per_atom": 2, "magnetic_order": "none"}, "notes_on_the_results": {"notes": ["The conductivity would be 8% higher without four-phonon scattering, and 8% lower in the relaxation-time approximation.", "Our own correction for the longest sound waves, which phono3py's mesh samples poorly, gives 8% of the conductivity.", "By the fitted force constants, the lowest optical mode at Γ is 116 cm⁻¹, moving the atoms mostly perpendicular to c, with 61% of its kinetic energy on Se and 36% on Hf; and the lowest mode of the waves that double the cell, at A, is 21 cm⁻¹, moving the atoms mostly perpendicular to c, with 64% of its kinetic energy on Hf, 25% on Se and 10% on S. Under 40 cm⁻¹ the fit can be off by tens of cm⁻¹, and can hide a weak instability. A mode can be low because its atoms are heavy, so these shares needn't show which atom is held most loosely.", "A separate calculation of its harmonic spectrum, by frozen waves, found no imaginary mode at its own wavevectors.", "The remaining notes are on the crystal's structure and ground state.", "At its size, the gap in r²SCAN+rVV10 is typically 20 to 40% too narrow, by our tests, and can be under half the real one."]}, "run_times": {"this_property": ["Drawing of randomly displaced supercells: 1 s on 4 vCPUs (AMD EPYC).", "r²SCAN+rVV10 single point, 51 runs: from 7 s (27 atoms, 12 k-points) to 52 s (30 atoms, 3×3×3 k-mesh) on 16 vCPUs, summing to 11 min.", "r²SCAN+rVV10 single point, 81 runs: from 10 s (21 atoms, 10 k-points) to 57 s (30 atoms, 2×2×2 k-mesh) on 4 vCPUs, summing to 31 min.", "r²SCAN DFPT permittivity and Born charges with their ground state (3 atoms, 243 k-points, 1,125-point k-mesh for the density and further k-points of its own for the field's response): 1.8 min on 4 vCPUs (Intel Xeon Platinum 8259CL).", "phono3py and FourPhonon, phonon Boltzmann transport with three-phonon scattering and randomly sampled four-phonon processes, after a fit of force constants to given forces (3 atoms, 5,733 three-phonon q-points): 5.5 min on 16 vCPUs (AMD EPYC).", "Together these used 6.5 vCPU-hours."]}}